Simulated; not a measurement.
{"formula": "Li2PbNpO6", "space_group": "R3", "property": "band gap", "method": {"name": "HSE06, without phonons or spin–orbit coupling", "program": "dft", "known_error": "We have no test on such magnets, and in our tests on four magnetic dioxides of actinides HSE06 missed the measured gap by 0.3 eV on average."}, "notes": ["Whether the gap is direct is judged in the zone of the magnetic cell, which is twice as large as the crystal's primitive cell and folds its bands.", "Spin–orbit coupling, which is left out, splits a partly filled f shell, and may change this gap markedly.", "The remaining notes are on the crystal's structure and ground state.", "A partly filled 5f shell has several states in r²SCAN, and a calculation can end in one that is up to 0.1 eV per atom above the lowest, with another gap and another ranking of the magnetic orders.", "The ground state's moments on neptunium are the spins alone, without the orbital moments that spin–orbit coupling brings. The real moments on neptunium, and their order, may be quite different, or they may vanish.", "r²SCAN puts the filled 5f levels of neptunium too high and the empty ones too low, so the real gap may be much wider than r²SCAN's, as it was by 1.5 to 2 eV in our tests of three dioxides.", "r²SCAN can choose the wrong magnetic order, or give one to a crystal that really has none."], "caution": "The crystal's structure or ground state is in some doubt; see the notes after the results.", "values": {"band_gap_eV": 2.64, "gap_type": "indirect", "least_direct_gap_eV": 2.96, "band_gap_with_spin_orbit_eV": null}, "structure": {"cell": {"a": 5.342, "c": 14.583}, "sites": [["Li", "3a", 0, 0, 0], ["Li", "3a", 0, 0, 0.4897], ["Pb", "3a", 0, 0, 0.2141], ["Np", "3a", 0, 0, 0.7111], ["O", "9b", 0.0249, 0.6859, 0.7858], ["O", "9b", 0.0303, 0.3578, 0.2911]], "relaxed_in": "r²SCAN", "starting_structure": "a calculated one from the Alexandria database"}, "ground_state": {"method": "r²SCAN", "program": "dft", "energy_above_hull_meV_per_atom": 45, "band_gap_eV": 1.18, "band_gap_with_spin_orbit_eV": 1.1, "magnetic_order": "antiferromagnetic", "kind_of_order_is_decided_in_this_method": false}, "notes_on_the_results": {"notes": ["HSE06 with spin–orbit coupling isn't set up here for magnets. The change that the coupling makes in r²SCAN would leave a gap of 2.56 eV, but what it does to this partly filled shell there needn't hold in HSE06.", "The remaining notes are on the crystal's structure and ground state.", "The magnetic order is undecided, since the lowest states are too close to rank with confidence.", "The gap depends on the order: in r²SCAN and on the same k-points, another state, with a net moment of 1.0 μB per formula unit, has a gap that is 0.18 eV narrower."]}, "run_times": {"this_property": ["HSE06 single point with band energies, 2 runs (20 atoms, 32 k-points, bands at 1 k-point, spin-polarised): 75 s to 2.9 min each on 16 vCPUs.", "PBEsol+U single point, 2 runs (20 atoms, 16 k-points, spin-polarised): 14 to 16 s each on 4 vCPUs (Intel Xeon).", "PBEsol+U search for the lowest filling of the orbitals (20 atoms, 16 k-points, spin-polarised, light settings): 10 s on 4 vCPUs (Intel Xeon).", "Together these used 69 vCPU-minutes."]}}